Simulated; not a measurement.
{"film": "amorphous Ga–Zn oxide (Ga:Zn = 1:2)", "defect": "one added F", "series": "Added F atoms in amorphous Ga–Zn oxide (Ga:Zn = 1:2), from site to site", "method": "Plane-wave PAW DFT in our DFT code, at the one k-point (¼, ¼, ¼) and at the film's own fixed lattice. r²SCAN found the structures, with the middle of a smooth cutoff at 330 eV in the searches and then at 540 eV. HSE06, DD-PBE0 and HISS are single points at those structures, at 510 eV. DD-PBE0 has 1/ε∞ = 0.302 of exact exchange, by the film's calculated ε∞, and HISS is a double range-separated hybrid. An even number of electrons was relaxed without spin, and then tested for a lower magnetic state in r²SCAN, but not in the hybrids. \"HSE06, relaxed\" is no single point, but has each structure converged again in HSE06. At each charge DFT relaxed starting structures about the site. Where a first round of those gave a form of the wanted sort, with an even number of electrons, a learned potential proposed more. The lowest form of that sort was taken, which needn't be the lowest in the cell. Where hops were searched, it then settled, step by step, into any lower minimum that it reaches with its charge kept, either over less than 0.2 eV or, if that minimum is no hop away, by a way no higher than its lowest hop. The film wasn't annealed about it. Only the ion F⁻ was searched, between the film's atoms or in the place of an O that it pushes out. The first starts lay within about 3.5 Å of the chosen O, and were followed wherever they relaxed to. A formation energy has the Fermi level at the same method's conduction edge, counts F from ½F₂ at rest, and has Kumagai and Oba's correction for a charge's images. The edges are from a 2×2×2 mesh through Γ. Electrons that spread over more than a quarter of the atoms are the band's, and give no value. Atoms' charges and spins, lengths and harmonic wavenumbers are r²SCAN's, the last with all but the defect's own atoms held. A free energy adds the ideal gases, those atoms' modes and an O₂'s spin states, less the chosen O's three modes for each O of the film that those atoms include or replace, and no other change in the film's vibrations or edges. To see whether the glass itself had relaxed, each of r²SCAN's forms was undone and relaxed, which can miss a gain. A form one hop away wasn't, and may include one. It's the end of a hop that was recorded, and others may end lower. In, Ga and Zn count as bonded to O, F or N within 2.65, 2.35 and 2.5 Å, and to Cl within 0.35 more. Two anions are bonded within 2.1 Å, or 2.3 with Cl. A metal's count of O leaves out an added O₂. Its bond to O is broken or made if it passes that length by 0.15 Å on both sides. Coordinates are in Å from the middle of the defect's anions, or from the O that has most of a lone hole, as are a form's distances to the chosen site and to other forms. The film's change leaves out any atom that is added or taken out, with its bonds.", "film's_making": "The film is modelled by 7 cubic, periodic and stoichiometric cells of 156 atoms, with no surface and no hydrogen of their own. A learned potential cooled each from a melt, at 30 K/ps from 1,900 to 700 K, at no pressure. Most compositions were cooled more slowly, but those like this one then tend to crystallise. 1 more of this film's cells was dropped for beginning to crystallise. r²SCAN relaxed the cells to zero pressure, though a cube keeps a shear stress of about 1 GPa, and aged them: it put a vacancy (neutral, and +2) or a proton at each O, or a hydride beside each metal atom, relaxed, undid that and relaxed again, and kept any form that was over 0.04 eV lower with no O–O or metal–metal bond. A wider search can still find lower ones. A sputtered or ALD film isn't made so, and its structure may differ.", "known_errors": "At 30 sites of ten such defects in three compositions, r²SCAN's search was repeated with up to twice the starts and other random shakes. Of their 55 forms, 51 kept their energy within 0.05 eV. The other four differed by 0.3 to 0.5 eV (20 to 35% of r²SCAN's mean gap), two each way, so a search can miss a lower form. In cells four times as large, relaxed again in r²SCAN at the lower cutoff and with no new search, 55 formation energies moved by 0.13 eV, and 39 levels by 0.12 (root mean squares; both about 9% of that gap). Those of charged added O, of two holes and of two trapped electrons moved by up to 0.5. At the same structures, 16 r²SCAN levels differed in VASP by 0.04 eV, and 47 formation energies by 0.08 (root mean squares; 3 and 6% of that gap).", "lab_check": "No energy or level of this defect in an amorphous film was compared with a measurement, so those and their trends with composition are unchecked. In crystals, the enthalpies of making ZnF₂ and GaF₃ from their metals' oxides and F₂, with O₂ given off, were compared with measured ones, at 298 K and with r²SCAN's harmonic modes. HSE06's were 2.5% off (0.05 eV for each F; a root mean square), within our bar of 0.2 eV, r²SCAN's and DD-PBE0's 3%, and HISS's 6%. HSE06's gap of amorphous InGaZnO₄ is 21% under measured ones, and DD-PBE0's and HISS's are 8 to 9% over.", "cell": {"atoms": "Ga24 Zn48 O84", "side_Å": 12.54, "film's_density_g/cm³": 5.14}, "site": "cell 6, site 73, an O that was chosen at random, apart from its cell's others", "cell's_gap_eV": {"r²SCAN": 1.54, "HSE06": 2.76, "DD-PBE0": 3.98, "HISS": 3.66, "HSE06, relaxed": 2.77}, "calculated_static_permittivity_in_the_correction": 10.6, "charges": [{"charge": "−1", "starting_structures": "45", "it_is": "a fluoride ion", "its_anions": [{"atom": "F", "its_metals_(and_how_many_O_each_has)": "Zn at 2.03 Å (4 O), Zn at 2.04 Å (3 O), Zn at 2.20 Å (3 O)", "Bader_charge_e": -0.79}], "from_the_chosen_site_Å": 4.47, "film's_change": {"furthest_move": "Zn by 0.58 Å", "move_over_0.5_Å": "1 Zn"}, "atoms_within_3.5_Å_xyz": "F 0.00 0.00 0.00; Zn -0.84 -0.38 -1.81; Zn -1.45 1.39 0.37; Zn 0.66 -1.68 1.25; O -1.24 -1.89 1.35; O 0.73 -1.53 -2.32; O -2.71 0.59 -1.01; O -0.57 2.95 -0.21; O 2.22 -2.08 0.16; O 1.36 1.95 1.92; O -0.42 1.22 -2.81; O -2.30 1.15 2.04; Zn -1.97 -0.68 2.67; Ga 2.38 -1.85 -1.70; Ga 0.95 3.26 0.76", "its_own_atoms'_wavenumbers_cm⁻¹": [310, 291, 228], "formation_energy_eV": {"r²SCAN": -3.76, "HSE06": -3.83, "DD-PBE0": -4.41, "HISS": -4.45, "HSE06, relaxed": -3.84}, "of_which_the_images'_correction_in_r²SCAN_eV": 0.13, "to_add_for_a_free_energy_eV": {"against": "1 bar of F₂", "100 °C": 0.32, "250 °C": 0.45}}], "note_on_the_runs": "A run of rough relaxations has up to four, with the time of all and the steps of the longest.", "run_times": ["rough r²SCAN relaxations of a search, in our DFT code, 14 runs (156 to 157 atoms): 62 to 1,912 s each on 4 vCPUs (AMD EPYC, Intel Xeon).", "relaxations with a learned potential, and not DFT (157 atoms): 6 s on one shared H100.", "r²SCAN relaxation and single point, in our DFT code, 2 runs (156 to 157 atoms): 237 to 351 s each on 8 vCPUs (Intel Xeon).", "single points in HSE06, DD-PBE0, HISS, with the search for lower states, in our DFT code, 2 runs (156 to 157 atoms): 41 to 48 s each on one H100.", "HSE06 relaxation and single point, in our DFT code, 2 runs (156 to 157 atoms): 21 to 32 s each on one H100.", "r²SCAN force constants by finite differences, in our DFT code, 2 runs (156 to 157 atoms): 150 to 239 s each on 8 vCPUs (AMD EPYC, Intel Xeon).", "the molecule F₂ in each method, with its modes, in our DFT code (2 atoms): 195 s on 8 vCPUs (AMD EPYC).", "single points in r²SCAN, HSE06, DD-PBE0, HISS, with the search for lower states, in our DFT code (156 atoms): 105 s on one H100.", "single points in HSE06, with the search for lower states, in our DFT code (156 atoms): 33 s on one H100."]}